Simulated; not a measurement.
{"formula": "Y4Fe4Ga", "space_group": "C2/m", "property": "relaxed structure and formation energy", "method": {"name": "r²SCAN", "program": "dft", "known_error": "On magnetic metals in our tests, it missed measured formation enthalpies by 0.08 eV per atom and volumes by 2% on average. Its competing phases and elements may have used any of our builds. Put on one zero, their energies agreed within 0.13 meV per atom in nine of ten, but about one magnetic run in fifty ended in another state."}, "notes": ["A learned potential took the relaxation's first steps, and DFT finished it. No distortion of lower symmetry was looked for, except any that an order of spins or orbitals brings, so the crystal may be unstable against one.", "The hull is built from a list of measured and predicted phases of these elements, in the same method. Most of those were relaxed by a learned potential and then loosely by DFT, which in a few left the potential's cell as it was.", "In our tests the cohesive energies of 22 transition metals missed by 0.4 eV per atom on average, and a compound carries its elements' errors in proportion.", "The states at the Fermi level are averaged over about 0.1 eV.", "A label such as Y1 counts that element's sites, in the structure's order.", "The formation energy is relative to hcp Y (ferromagnetic in r²SCAN, unlike the real metal; the moments lower that metal by about 40 meV per Y atom), ferromagnetic bcc Fe and α-Ga.", "Our list of phases has no other structure of this formula, so none was compared.", "r²SCAN puts the magnetic metals Cr, Fe and Co too low in energy beside many of their compounds, so one that has been made can seem unstable, most of all where that element is among its competing phases. In our tests, the formation energies of CoSb, Co₂P, Zr₂Co, HfCo₂, FeGe, FeSi and Cr₃Si lay about 0.1 to 0.2 eV per atom above measured ones, but those of Pt's alloys with Cr or Fe (CrPt₃, FePt, FePt₃ and Fe₃Pt) lay about as far below.", "r²SCAN can give a metal moments that are too large, or that the real one lacks, and can choose the wrong order."], "caution": "Some of these results are doubtful; see the notes after them.", "values": {"formation_energy_eV_per_atom": -0.026, "energy_above_hull_meV_per_atom": 165, "cohesive_energy_eV_per_atom": 4.25, "band_gap_eV": 0.0, "states_at_fermi_level_per_eV_per_atom": 0.68, "unenhanced_sommerfeld_coefficient_mJ_per_K2_per_mol_of_atoms": 1.61, "density_g_per_cm3": 5.77, "volume_Å3_per_atom": 20.75, "magnetic_order": "antiferromagnetic", "kind_of_order_is_decided_in_this_method": true, "net_moment_μB_per_formula_unit": 0.0, "dimensions_of_bonding": 3, "is_polar": false, "nearest_neighbours_Å": {"Fe–Fe": 2.35, "Fe–Ga": 2.54, "Y–Fe": 2.95}, "neighbours": {"Y1": "7 Fe at 2.98 to 3.16 Å, 1 Ga at 3.12 Å and 7 Y at 3.47 to 3.79 Å", "Y2": "6 Fe at 2.95 to 3.13 Å, 3 Ga (1 at 3.18 and 2 at 3.50 Å) and 6 Y at 3.47 to 3.74 Å", "Fe1": "2 Fe at 2.35 and 2.38 Å (111° apart) and 7 Y at 2.95 to 3.16 Å", "Fe2": "2 Fe at 2.38 and 2.70 Å, 2 Ga at 2.54 Å and 6 Y at 3.02 to 3.13 Å", "Ga": "4 Fe at 2.54 Å and 8 Y (2 at 3.12, 2 at 3.18 and 4 at 3.50 Å) [icosahedron]"}, "lowest_mixture_of_other_formulas": [{"formula": "Y6Fe23", "space_group": "Fm-3m", "share_of_atoms": 0.56, "formation_energy_eV_per_atom": -0.017, "structure_is_from": "the Materials Project"}, {"formula": "Y3Ga2", "space_group": "I4/mcm", "share_of_atoms": 0.278, "formation_energy_eV_per_atom": -0.653, "structure_is_from": "the Materials Project"}, {"formula": "Y", "share_of_atoms": 0.162}], "energy_above_that_mixture_meV_per_atom": 165}, "structure": {"cell": {"a": 10.58, "b": 4.304, "c": 8.607, "beta": 107.63}, "sites": [["Y", "4i", 0.1059, 0, 0.3805], ["Y", "4i", 0.2316, 0, 0.8362], ["Fe", "4i", 0.4059, 0, 0.3845], ["Fe", "4i", 0.4677, 0, 0.1401], ["Ga", "2a", 0, 0, 0]], "relaxed_in": "r²SCAN", "before_relaxation": {"source": "a guess, made by putting other elements into another crystal's structure, and relaxing or resizing it with learned potentials", "space_group": "C2/m", "cell": {"a": 10.373, "b": 4.296, "c": 8.835, "beta": 108.98}, "sites": [["Y", "4i", 0.11, 0, 0.3804], ["Y", "4i", 0.2362, 0, 0.8408], ["Fe", "4i", 0.413, 0, 0.3779], ["Fe", "4i", 0.4704, 0, 0.1343], ["Ga", "2a", 0, 0, 0]]}}, "notes_on_the_results": {"notes": ["In its magnetic order, a distortion shifts atoms by up to 0.01 Å, which is averaged out in the structure that is given."]}, "run_times": {"relaxation_and_ground_state": ["The learned potential PET-OMat, first guess at the structure, which DFT may not use (9 atoms): 10 s on 4 vCPUs (AMD EPYC).", "r²SCAN single point, 2 runs (9 atoms): 13 s (64 k-points, spin-polarised) and 27 s (240 k-points, light settings) on 4 vCPUs.", "r²SCAN single point, 38 runs (spin-polarised): from 8 s (9 atoms, 240 k-points, light settings) to 72 s (18 atoms, 288 k-points) on 16 vCPUs (AMD EPYC), summing to 13 min.", "r²SCAN relaxation, 8 runs: from 5 s (9 atoms, 240 k-points, 2 steps) to 83 s (18 atoms, 120 k-points, spin-polarised, 7 steps) on 16 vCPUs (AMD EPYC), summing to 5.6 min.", "r²SCAN single point, 4 runs (9 atoms, 240 k-points, spin-polarised, light settings): 14 to 21 s each on 16 vCPUs (AMD EPYC), summing to 77 s.", "r²SCAN single point with band energies (18 atoms, 288 k-points, bands at 346 k-points, spin-polarised): 2.5 min on 16 vCPUs (AMD EPYC).", "Together these used 6.1 vCPU-hours."]}}